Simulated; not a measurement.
{"formula": "Sr2ScO3Br", "space_group": "P4/nmm", "property": "electric field gradients and quadrupole couplings", "method": {"name": "r²SCAN+rVV10", "program": "dft", "known_error": "In our tests on 74 crystals, 83 quadrupole couplings of various elements lay typically 10% from the measured ones, and within 25% four times in five, though small ones can be far off."}, "notes": ["The gradients are for atoms at rest. Vzz is the tensor's principal value of largest size. A coupling is the size of eQVzz/h, for the isotope's tabulated quadrupole moment Q (Stone, IAEA, INDC(NDS)-0833, 2021). A site's number counts its element's sites in the structure's order.", "The remaining notes are on the crystal's structure and ground state.", "The gap in r²SCAN+rVV10 is typically 20 to 30% too narrow, by our tests."], "caution": "The crystal's structure or ground state is in some doubt; see the notes after the results.", "values": {"sites": {"Sr1": {"Vzz_1e21_V_per_m2": -7.9, "asymmetry": 0.0, "isotope": "87Sr", "quadrupole_coupling_size_MHz": 58.3, "highest_NQR_line_MHz": 9.72}, "Sr2": {"Vzz_1e21_V_per_m2": 2.0, "asymmetry": 0.0, "isotope": "87Sr", "quadrupole_coupling_size_MHz": 14.8, "highest_NQR_line_MHz": 2.46}, "Sc": {"Vzz_1e21_V_per_m2": 5.56, "asymmetry": 0.0, "isotope": "45Sc", "quadrupole_coupling_size_MHz": 29.6, "highest_NQR_line_MHz": 6.34}, "O1": {"Vzz_1e21_V_per_m2": -3.28, "asymmetry": 0.0, "isotope": "17O", "quadrupole_coupling_size_MHz": 2.03, "highest_NQR_line_MHz": 0.609}, "O2": {"Vzz_1e21_V_per_m2": 1.68, "asymmetry": 0.69, "isotope": "17O", "quadrupole_coupling_size_MHz": 1.04, "highest_NQR_line_MHz": 0.289}, "Br": {"Vzz_1e21_V_per_m2": 1.73, "asymmetry": 0.0, "Vzz_axis": "along c (towards a neighbouring Sc)", "isotope": "79Br", "quadrupole_coupling_size_MHz": 12.9, "highest_NQR_line_MHz": 6.47}}}, "structure": {"origin_choice": 2, "cell": {"a": 4.083, "c": 14.676}, "sites": [["Sr", "2c", 0.25, 0.25, 0.0921], ["Sr", "2c", 0.25, 0.25, 0.3323], ["Sc", "2c", 0.25, 0.25, 0.7953], ["O", "2c", 0.25, 0.25, 0.9293], ["O", "4f", 0.75, 0.25, 0.2264], ["Br", "2c", 0.25, 0.25, 0.5802]], "relaxed_in": "r²SCAN+rVV10", "starting_structure": "a calculated one, made by putting other elements into a structure from the Materials Project or the Crystallography Open Database and relaxing it with the learned potential PET-OMat"}, "ground_state": {"method": "r²SCAN+rVV10", "program": "dft", "energy_above_hull_meV_per_atom": 0, "magnetic_order": "none"}, "notes_on_the_results": {"notes": ["By Löwdin's projections, Br's p orbital along the axis of Vzz holds 1.79 electrons, and the two across it 1.80 each on average. These counts move charge from anions to cations, so they compare only between sites with like neighbours, and to about 0.03 electron. In our tests an imbalance of under 0.2 electron followed the gradient poorly.", "The remaining notes are on the crystal's structure and ground state.", "The crystal's strongest bonds, judged by their lengths, formed layers before its relaxation, and now form a three-dimensional network."]}, "run_times": {"this_property": ["r²SCAN+rVV10 single point with electric field gradients (14 atoms, 243 k-points): 19 s on 4 vCPUs (Intel Xeon).", "r²SCAN+rVV10 single point (14 atoms, 243 k-points): 24 s on 4 vCPUs (Intel Xeon).", "Together these used 2.9 vCPU-minutes."]}}